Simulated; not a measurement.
{"series": "Exchange of hydroxide, oxide or water for C₄H₆O₆, to give M(VI) with 1 × L-tartrate, at a net charge of −2", "what_changes": "the element M", "about": "These values are gathered from the members' own records, and the series may have further members that aren't given here. A pair of members is compared in the methods that have both. The methods disagree on it if two put it in opposite orders, each by more than any stated margin, and it's otherwise too close to tell if one is within that margin. Signs are counted likewise. A percentage is null where the mean size is within the margin. Agreement between methods doesn't show that they're right.", "quantities": [{"quantity": "log₁₀ K of exchange, with 12 outer waters", "methods_and_checks": ["Single points in def2-TZVPD and SMD water, with any CCSD(T) in a local approximation (DLPNO) and near its basis limit, on B3LYP-D4's structures and vibrations of the lowest forms that a learned potential proposed, at 25 °C. Any CCSD(T) has ωB97M-V's outer waters. All methods share their arrangements, which scatter by about 6 kJ/mol a solute, so small differences between members may be chance. We found too few measured constants of this sort to check it. As a rough guide, this is the check of our binding constants. Against 553 binding constants that were measured, or follow from measured constants, ωB97M-V's values with 12 outer waters were 2.5 powers of ten off on average (50% of their mean size), with a mean error of +1.8.", "The local approximation can err more for a metal's oxo ions than for other species. On seven such reactions it was within 0.04 eV of canonical CCSD(T) for four, and off by 1.0, 2.2 and 2.3 powers of ten for the rest, the last being for HMnO₄'s pKa with no outer waters, which it puts at −2.0 against the canonical −4.3 (about 50% off)."], "members": [{"member": "Mo", "note": "[MoO₄]²⁻ + C₄H₆O₆ ⇌ [MoO₂(C₄H₃O₆)(OH)(H₂O)]²⁻.", "ωB97M-V": 7.6, "PBE0-D3(BJ)": 3.9, "r²SCAN-D4": 6.0, "CCSD(T)": 7.8}, {"member": "W", "note": "[WO₄]²⁻ + C₄H₆O₆ ⇌ [WO₂(C₄H₃O₆)(OH)(H₂O)]²⁻.", "ωB97M-V": 9.0, "PBE0-D3(BJ)": 6.2, "r²SCAN-D4": 6.9, "CCSD(T)": 7.8}], "agreement": {"margin": 0.5, "all methods": {"on_each_member's_sign": {"agree": 2, "disagree": 0}, "on_each_pair's_order": {"agree": 0, "disagree": 0, "too_close_to_tell": 1}}, "PBE0-D3(BJ) against ωB97M-V": {"on_each_member's_sign": {"agree": 2, "disagree": 0}, "on_each_pair's_order": {"agree": 1, "disagree": 0}, "mean_difference": -3.25, "mean_absolute_difference_as_percent_of_the_mean_size": 39.2, "mean_absolute_difference_in_changes_between_members_as_percent_of_their_mean_size": 64.3}, "r²SCAN-D4 against ωB97M-V": {"on_each_member's_sign": {"agree": 2, "disagree": 0}, "on_each_pair's_order": {"agree": 1, "disagree": 0}, "mean_difference": -1.85, "mean_absolute_difference_as_percent_of_the_mean_size": 22.3, "mean_absolute_difference_in_changes_between_members_as_percent_of_their_mean_size": 35.7}, "CCSD(T) against ωB97M-V": {"on_each_member's_sign": {"agree": 2, "disagree": 0}, "on_each_pair's_order": {"agree": 0, "disagree": 0, "too_close_to_tell": 1}, "mean_difference": -0.5, "mean_absolute_difference_as_percent_of_the_mean_size": 8.4, "mean_absolute_difference_in_changes_between_members_as_percent_of_their_mean_size": 100.0}}}, {"quantity": "log₁₀ K of exchange, with no outer waters", "methods_and_checks": ["Single points in def2-TZVPD and SMD water, with any CCSD(T) in a local approximation (DLPNO) and near its basis limit, on B3LYP-D4's structures and vibrations of the lowest forms that a learned potential proposed, at 25 °C. Each species' form was chosen by ωB97M-V, allowing for outer waters, and so needn't be its lowest without them, or in another method. We found too few measured constants of this sort to check it. As a rough guide, this is the check of our binding constants. Against 553 binding constants that were measured, or follow from measured constants, ωB97M-V's values with no outer waters were 9.3 powers of ten off on average (185% of their mean size), with a mean error of +9.3.", "The local approximation can err more for a metal's oxo ions than for other species. On seven such reactions it was within 0.04 eV of canonical CCSD(T) for four, and off by 1.0, 2.2 and 2.3 powers of ten for the rest, the last being for HMnO₄'s pKa with no outer waters, which it puts at −2.0 against the canonical −4.3 (about 50% off)."], "members": [{"member": "Mo", "note": "[MoO₄]²⁻ + C₄H₆O₆ ⇌ [MoO₂(C₄H₃O₆)(OH)(H₂O)]²⁻.", "ωB97M-V": 10.2, "PBE0-D3(BJ)": 9.2, "r²SCAN-D4": 11.4, "LC-ωPBE-D3(BJ)": 10.3, "CCSD(T)": 10.5}, {"member": "W", "note": "[WO₄]²⁻ + C₄H₆O₆ ⇌ [WO₂(C₄H₃O₆)(OH)(H₂O)]²⁻.", "ωB97M-V": 13.4, "PBE0-D3(BJ)": 12.4, "r²SCAN-D4": 14.4, "LC-ωPBE-D3(BJ)": 13.6, "CCSD(T)": 12.2}], "agreement": {"margin": 0.5, "all methods": {"on_each_member's_sign": {"agree": 2, "disagree": 0}, "on_each_pair's_order": {"agree": 1, "disagree": 0}}, "PBE0-D3(BJ) against ωB97M-V": {"on_each_member's_sign": {"agree": 2, "disagree": 0}, "on_each_pair's_order": {"agree": 1, "disagree": 0}, "mean_difference": -1.0, "mean_absolute_difference_as_percent_of_the_mean_size": 8.5, "mean_absolute_difference_in_changes_between_members_as_percent_of_their_mean_size": 0.0}, "r²SCAN-D4 against ωB97M-V": {"on_each_member's_sign": {"agree": 2, "disagree": 0}, "on_each_pair's_order": {"agree": 1, "disagree": 0}, "mean_difference": 1.1, "mean_absolute_difference_as_percent_of_the_mean_size": 9.3, "mean_absolute_difference_in_changes_between_members_as_percent_of_their_mean_size": 6.3}, "LC-ωPBE-D3(BJ) against ωB97M-V": {"on_each_member's_sign": {"agree": 2, "disagree": 0}, "on_each_pair's_order": {"agree": 1, "disagree": 0}, "mean_difference": 0.15, "mean_absolute_difference_as_percent_of_the_mean_size": 1.3, "mean_absolute_difference_in_changes_between_members_as_percent_of_their_mean_size": 3.1}, "CCSD(T) against ωB97M-V": {"on_each_member's_sign": {"agree": 2, "disagree": 0}, "on_each_pair's_order": {"agree": 1, "disagree": 0}, "mean_difference": -0.45, "mean_absolute_difference_as_percent_of_the_mean_size": 6.4, "mean_absolute_difference_in_changes_between_members_as_percent_of_their_mean_size": 46.9}}}, {"quantity": "the product's shortest bond from the centre to that ligand, in Å", "methods_and_checks": ["B3LYP-D4 in C-PCM water, with no outer waters. Each species' form was chosen by ωB97M-V, allowing for outer waters, and so needn't be its lowest without them, or in another method."], "members": [{"member": "Mo", "note": "In [MoO₂(C₄H₃O₆)(OH)(H₂O)]²⁻.", "B3LYP-D4": 1.939}, {"member": "W", "note": "In [WO₂(C₄H₃O₆)(OH)(H₂O)]²⁻.", "B3LYP-D4": 1.958}]}]}